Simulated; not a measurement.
{"formula": "RbBiMn2Cl8", "space_group": "P-1", "property": "band gap", "method": {"name": "HSE06, without phonons or spin–orbit coupling, but for the values that name the coupling", "program": "dft", "known_error": "In our tests on 44 magnetic insulators of 3d metals, HSE06 missed the measured gap, mostly an edge of absorption, by 0.7 eV on average, and was usually too wide."}, "notes": ["Whether the gap is direct is judged in the zone of the magnetic cell, which is twice as large as the crystal's primitive cell and folds its bands.", "Excitations within a partly filled d shell can absorb light far below this gap.", "That is with the moments along c, and is only an estimate, since a magnet's band edges may be other states in the two methods.", "The remaining notes are on the crystal's structure and ground state.", "r²SCAN+U+rVV10 can choose the wrong magnetic order, or give one to a crystal that really has none."], "caution": "The crystal's structure or ground state is in some doubt; see the notes after the results.", "structure": {"cell": {"a": 6.252, "b": 6.434, "c": 8.95, "alpha": 75.52, "beta": 79.16, "gamma": 79.99}, "sites": [["Rb", "1a", 0, 0, 0], ["Bi", "1b", 0, 0, 0.5], ["Mn", "2i", 0.4683, 0.4549, 0.2181], ["Cl", "2i", 0.1489, 0.6859, 0.7433], ["Cl", "2i", 0.2461, 0.7831, 0.2905], ["Cl", "2i", 0.3185, 0.2463, 0.4773], ["Cl", "2i", 0.3925, 0.2744, 0.0307]], "relaxed_in": "r²SCAN+U+rVV10 (U = 1.7 eV on Mn)", "starting_structure": "a calculated one from the Alexandria database"}, "values": {"band_gap_eV": 4.07, "gap_type": "indirect, but nearly direct", "least_direct_gap_eV": 4.09, "band_gap_with_spin_orbit_eV": 3.19, "sizes_of_the_largest_moments_within_atomic_spheres_μB": {"Mn": 4.41}}, "ground_state": {"method": "r²SCAN+U+rVV10", "program": "dft", "energy_above_hull_meV_per_atom": 81, "band_gap_eV": 3.43, "band_gap_with_spin_orbit_eV": 2.55, "magnetic_order": "antiferromagnetic"}, "notes_on_the_results": {"notes": ["The gap with spin–orbit coupling is HSE06's, less the 0.88 eV that the coupling takes from the gap in r²SCAN+U+rVV10 on this structure.", "The remaining notes are on the crystal's structure and ground state.", "The crystal's relaxation moved far from the starting structure."]}, "run_times": {"this_property": ["HSE06 single point with band energies (24 atoms, 8 k-points, bands at 7 k-points, spin-polarised): 92 s on 32 vCPUs (Intel Xeon)."]}}